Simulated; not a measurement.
{"formula": "Na3TiP3O9N", "space_group": "P1", "property": "a calculation that gave no result", "of": {"calculation": "magnetocrystalline anisotropy", "settings": {"functional": "r2SCAN", "self-consistent": false}}, "method": {"name": "magnetocrystalline anisotropy, for the crystal as relaxed in r²SCAN+U (U = 1.4 eV on Ti)", "program": "dft"}, "notes": ["The remaining notes are on the crystal's structure and ground state.", "r²SCAN+U can choose the wrong magnetic order, or give one to a crystal that really has none.", "A U can give moments to a compound with one d electron that really has none, as it does the metal SrVO₃, and VO₂, whose ions really pair.", "With a U, an order of the d orbitals can distort a crystal far more than it really does."], "caution": "The crystal's structure or ground state is in some doubt; see the notes after the results.", "structure": {"cell": {"a": 9.471, "b": 9.537, "c": 9.575, "alpha": 89.87, "beta": 89.8, "gamma": 89.92}, "sites": [["Na", "1a", 0, 0, 0], ["Na", "1a", 0.0124, 0.4884, 0.4974], ["Na", "1a", 0.108, 0.6011, 0.1005], ["Na", "1a", 0.2058, 0.8002, 0.7988], ["Na", "1a", 0.3053, 0.2982, 0.1848], ["Na", "1a", 0.4023, 0.1006, 0.8837], ["Na", "1a", 0.4975, 0.9873, 0.4884], ["Na", "1a", 0.5097, 0.5021, 0.9897], ["Na", "1a", 0.6087, 0.3842, 0.3879], ["Na", "1a", 0.7059, 0.1874, 0.6834], ["Na", "1a", 0.8041, 0.6882, 0.3003], ["Na", "1a", 0.898, 0.8865, 0.5984], ["Ti", "1a", 0.0856, 0.0748, 0.4161], ["Ti", "1a", 0.424, 0.5747, 0.5721], ["Ti", "1a", 0.5865, 0.9143, 0.072], ["Ti", "1a", 0.9229, 0.4139, 0.9138], ["P", "1a", 0.092, 0.157, 0.7427], ["P", "1a", 0.1675, 0.747, 0.4027], ["P", "1a", 0.2516, 0.4051, 0.824], ["P", "1a", 0.2568, 0.9062, 0.1576], ["P", "1a", 0.3402, 0.2455, 0.5798], ["P", "1a", 0.4161, 0.6584, 0.2451], ["P", "1a", 0.5899, 0.8272, 0.744], ["P", "1a", 0.6704, 0.2418, 0.0821], ["P", "1a", 0.7536, 0.5792, 0.6577], ["P", "1a", 0.7553, 0.078, 0.3271], ["P", "1a", 0.8383, 0.741, 0.9024], ["P", "1a", 0.9178, 0.3253, 0.2415], ["O", "1a", 0.0005, 0.3663, 0.1113], ["O", "1a", 0.0098, 0.1147, 0.6123], ["O", "1a", 0.0229, 0.2615, 0.3467], ["O", "1a", 0.0482, 0.6865, 0.3191], ["O", "1a", 0.1175, 0.4823, 0.8701], ["O", "1a", 0.1284, 0.8808, 0.4826], ["O", "1a", 0.1543, 0.0136, 0.2183], ["O", "1a", 0.1789, 0.0405, 0.8051], ["O", "1a", 0.1914, 0.8235, 0.041], ["O", "1a", 0.2261, 0.6406, 0.5065], ["O", "1a", 0.2821, 0.1375, 0.4767], ["O", "1a", 0.3237, 0.3271, 0.9401], ["O", "1a", 0.332, 0.5411, 0.1819], ["O", "1a", 0.3507, 0.5152, 0.7588], ["O", "1a", 0.3757, 0.3778, 0.4981], ["O", "1a", 0.3922, 0.9833, 0.1146], ["O", "1a", 0.4595, 0.1849, 0.664], ["O", "1a", 0.4828, 0.7694, 0.6392], ["O", "1a", 0.4943, 0.6169, 0.3792], ["O", "1a", 0.5096, 0.8658, 0.8765], ["O", "1a", 0.5241, 0.7172, 0.1418], ["O", "1a", 0.5524, 0.3089, 0.1634], ["O", "1a", 0.6207, 0.5005, 0.6138], ["O", "1a", 0.6275, 0.1123, 0.9996], ["O", "1a", 0.6507, 0.9718, 0.2669], ["O", "1a", 0.6749, 0.9443, 0.6802], ["O", "1a", 0.6887, 0.1617, 0.443], ["O", "1a", 0.7353, 0.3474, 0.9781], ["O", "1a", 0.7738, 0.8465, 0.0063], ["O", "1a", 0.8213, 0.6626, 0.5419], ["O", "1a", 0.8352, 0.4422, 0.3081], ["O", "1a", 0.8565, 0.4712, 0.7186], ["O", "1a", 0.8809, 0.6112, 0.9856], ["O", "1a", 0.8886, 0.999, 0.3673], ["O", "1a", 0.9567, 0.8071, 0.8211], ["O", "1a", 0.9883, 0.2171, 0.8496], ["N", "1a", 0.2041, 0.2917, 0.6933], ["N", "1a", 0.3035, 0.7932, 0.291], ["N", "1a", 0.7044, 0.6922, 0.7906], ["N", "1a", 0.8036, 0.1924, 0.1939]], "relaxed_in": "r²SCAN+U (U = 1.4 eV on Ti)", "starting_structure": "a measured one from the Crystallography Open Database"}, "ground_state": {"method": "r²SCAN+U", "program": "dft", "energy_above_hull_meV_per_atom": 0, "magnetic_order": "ferromagnetic", "kind_of_order_is_decided_in_this_method": false}, "notes_on_the_results": {"notes": ["The anisotropy is not settled, since second variation couldn't be solved, and self-consistent runs alone aren't made for an order of so low a symmetry. The finest k-mesh has 16 points, with a smearing of 0.05 eV.", "The remaining notes are on the crystal's structure and ground state.", "The crystal's relaxation began in space group P2_13 with 68 atoms in the primitive cell, and didn't keep that symmetry.", "The magnetic order is undecided, since the lowest states are too close to rank with confidence.", "The gap depends on the order: in r²SCAN+U and on the same k-points, another state, with opposed spins and no net moment, has a gap that is 0.05 eV wider."]}, "run_times": {"this_calculation": ["r²SCAN single point with force-theorem magnetic anisotropy, stopped by an error (68 atoms, 16 k-points, spin-polarised): 12 min on 16 vCPUs (AMD EPYC).", "r²SCAN single point, 2 runs (68 atoms, 16 k-points, spin-polarised): 3.5 to 3.9 min each on 16 vCPUs (AMD EPYC).", "pymatgen, Ewald sums of magnetic dipoles: 1 s on 4 vCPUs (AMD EPYC).", "Together these used 5.3 vCPU-hours."]}}